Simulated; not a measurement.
{"formula": "BaFe(BO3)2", "space_group": "P-1", "property": "orbital make-up of the electronic states", "method": {"name": "r²SCAN+U (U = 2.5 eV on Fe), with Löwdin's projections of the states", "program": "our DFT code", "known_error": "In our tests on eleven compounds of Cr to Ni, VASP's U, which acts on other orbitals than our DFT code's, gave the d states 1 to 9 points more of the valence edge, in one made the lowest empty state another band's, and moved the d states' centre up by up to 0.4 eV and the anion's p down by up to 0.6 in the five where those were compared, while another choice of orbitals often changes a share by 10 to 60% of itself."}, "notes": ["Our DFT code projects the states on free atoms' orbitals, made orthogonal by Löwdin's method, and our own script averages over energy, so counts and shares are approximate.", "A shell's centre is the mean energy of the middle 80% of its filled states, over all its element's atoms, and its marks are the means around their 10% and 90% points. Its count includes its share of the bonds, so a formally empty shell has one too.", "What a shell has below the lowest energy that is counted, as in the 2s bands of N, O and F, is left out, so its count can be short.", "Energies are from the valence-band top, and states are counted down to −12 eV, or −17 for Ba 5p. A shell may have gaps between its marks, so its centre is a mean and needn't be a level. Weight in a distant band can pull a mark far out, and the centre too.", "The U lowers the filled states of the shell that it acts on and raises the empty ones, so these figures depend on its size.", "The shares of the highest filled and the lowest empty state are means over any states that are degenerate with them. Those within 0.3 eV can differ, since a flatter band nearby can outweigh that state.", "The rest of the states lies in shells that aren't named, such as most elements' outer s, or in no orbital, as between the atoms. Most metals' empty p shells aren't projected on, so their neighbours' counts and shares take in part of that weight.", "The empty d shell of Ba is projected on for the shares, and not for the counts.", "The d shell of Ba is wide enough to take in part of the neighbours' states, so its weight in the filled states can be too high.", "These states are calculated without spin–orbit coupling, which would split Ba 5p.", "The remaining notes are on the crystal's structure and ground state.", "In our tests on oxides, the gap in r²SCAN with a U missed measured ones by 0.5 eV on average, and was about as often too wide as too narrow.", "r²SCAN+U can choose the wrong magnetic order, or give one to a crystal that really has none."], "caution": "The crystal's structure or ground state is in some doubt; see the notes after the results.", "structure": {"cell": {"a": 4.835, "b": 4.971, "c": 6.354, "alpha": 91.69, "beta": 111.01, "gamma": 118.51}, "sites": [["Ba", "1a", 0, 0, 0], ["Fe", "1g", 0, 0.5, 0.5], ["B", "2i", 0.4562, 0.2353, 0.6834], ["O", "2i", 0.227, 0.3185, 0.6993], ["O", "2i", 0.2356, 0.5265, 0.3121], ["O", "2i", 0.3978, 0.9462, 0.7082]], "relaxed_in": "r²SCAN+U (U = 2.5 eV on Fe)", "starting_structure": "a calculated one from the Alexandria database"}, "values": {"filled_shells": {"Ba 5p": {"electrons_per_atom": 5.9, "centre_eV": -10.35, "lower_mark_eV": -10.4, "upper_mark_eV": -9.0}, "Fe 3d": {"electrons_per_atom": 5.6, "centre_eV": -5.78, "lower_mark_eV": -7.5, "upper_mark_eV": -2.0}, "B 2p": {"electrons_per_atom": 1.0, "centre_eV": -4.4, "lower_mark_eV": -6.5, "upper_mark_eV": -2.3}, "O 2p": {"electrons_per_atom": 5.0, "centre_eV": -2.86, "lower_mark_eV": -6.3, "upper_mark_eV": -0.6}}, "shares_within_0.3_eV_of_the_valence_band_top_percent": {"O 2p": 87, "Fe 3d": 8, "Ba 5d": 1, "B 2p": 1, "the rest": 3}, "shares_within_0.3_eV_of_the_conduction_band_bottom_percent": {"O 2p": 72, "Fe 3d": 22, "Ba 5d": 1, "B 2p": 1, "the rest": 5}, "shares_of_the_highest_filled_state_percent": {"O 2p": 87, "Fe 3d": 7, "Ba 5d": 1, "B 2p": 1, "the rest": 4}, "shares_of_the_lowest_empty_state_percent": {"O 2p": 73, "Fe 3d": 19, "Ba 5d": 2, "B 2p": 1, "the rest": 4}}, "ground_state": {"method": "r²SCAN+U", "program": "our DFT code", "energy_above_hull_meV_per_atom": 85, "magnetic_order": "antiferromagnetic", "kind_of_order_is_decided_in_this_method": false}, "notes_on_the_results": {"notes": ["The highest energy at which Ba 5p holds most of the states is −10.20 eV, and the next band begins 2.30 eV above that.", "The remaining notes are on the crystal's structure and ground state.", "The crystal's relaxation began in space group R-3 with 10 atoms in the primitive cell, and didn't keep that symmetry.", "The magnetic order is undecided, since the states that were compared may fill their orbitals differently.", "Against the structure on which the magnetic orders were first compared, the lowest one's relaxation strains the crystal by up to 3.3% and shifts atoms by up to 0.12 Å.", "The electrons with a U may settle in several states, and this is the lowest that a search found in this cell."]}, "run_times": {"this_property": ["Our DFT code, r²SCAN+U single point with density of states, 2 runs (20 atoms, 120 k-points, 756-point k-mesh for the density of states, spin-polarised): 2.0 min each on 16 vCPUs (AMD EPYC).", "Of these, the runs added for the analysis of the shells (methods run: r²SCAN+U) used 32 vCPU-minutes.", "Of these, the runs added for the analysis of the band edges (methods run: r²SCAN+U) used 32 vCPU-minutes.", "A calculation may also rest on runs that weren't added for it."]}}